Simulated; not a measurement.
{"formula": "CrRh2Au", "space_group": "P4/mmm", "property": "Mössbauer parameters", "of": {"nucleus": "197Au"}, "method": {"name": "r²SCAN", "program": "dft", "known_error": "Those of linear gold(I) were 11 to 38% too small, and those of square-planar gold(III) up to 1.9 mm/s off, most of all where the measured one is near zero. These runs use the DFT code's usual PAW data, as the ground state did."}, "notes": ["The hyperfine field rests on the calculated magnetic order, leaves out its orbital and dipolar parts, which can be as large, and isn't given as a value. It has hardly been tested at this nucleus, and may be several times off.", "Spin–orbit coupling is left out, which can move the gradients at and beside Au. In our tests it moved some heavy elements' by next to nothing, and Bi's in Bi₂Se₃ by over half.", "The gradients are those of the magnetic state, whose order, uneven filling of the orbitals or slight distortion can give a site a gradient or an asymmetry that the structure's symmetry forbids.", "The remaining notes are on the crystal's structure and ground state.", "r²SCAN puts the magnetic metals Cr, Fe and Co too low in energy beside many of their compounds, so one that has been made can seem unstable, most of all where that element is among its competing phases.", "r²SCAN can give a metal moments that are too large, or that the real one lacks, and can choose the wrong order."], "structure": {"cell": {"a": 2.729, "c": 7.79}, "sites": [["Cr", "1a", 0, 0, 0], ["Rh", "2h", 0.5, 0.5, 0.2247], ["Au", "1b", 0, 0, 0.5]], "relaxed_in": "r²SCAN", "starting_structure": "a calculated one from the Alexandria database"}, "values": {"sites": {"Au": {"isomer_shift_mm_per_s": null, "quadrupole_splitting_mm_per_s": 0.37, "Vzz_1e21_V_per_m2": 3.48, "asymmetry": 0, "Vzz_axis": "along c", "contact_hyperfine_field_T": null}}}, "ground_state": {"method": "r²SCAN", "program": "dft", "energy_above_hull_meV_per_atom": 82, "magnetic_order": "antiferromagnetic"}, "notes_on_the_results": {"notes": ["The parameters are for atoms at rest. Velocities are for the γ ray of 77.3 keV. The splitting has the sign of eQVzz, for the ground level's tabulated quadrupole moment Q of +547 mb (Stone, IAEA, INDC(NDS)-0833, 2021).", "At Au the isomer shift comes out as +1.35 mm/s.", "At Au the calculation gives a contact hyperfine field of zero.", "By Löwdin's projections in the DFT code, Au's d orbitals hold 9.66 electrons, and dxy + dx²−y² − (dxz + dyz)/2 − dz² is −0.01, with z along the axis of Vzz. These counts move charge from anions to cations, so they compare only between sites with like neighbours, and to about 0.03 electron. A positive imbalance makes Vzz more positive, but uneven p orbitals, which aren't counted, often outweigh it.", "The isomer shift is against a source in Pt, from the density at the nucleus by a straight line that is fitted to the measured shifts of 12 sites. It misses those by nearly a fifth of their range, so the shift isn't given as a value."]}, "run_times": {"this_property": ["r²SCAN single point with electric field gradients (8 atoms, 3,456 k-points, spin-polarised): 90 s on 16 vCPUs (Intel Xeon).", "r²SCAN single point with electric field gradients on a coarser k-mesh as a check (8 atoms, 1,600 k-points, spin-polarised): 2.9 min on 4 vCPUs (Intel Xeon).", "r²SCAN single point (8 atoms, 2,304 k-points, spin-polarised): 20 s on 16 vCPUs (AMD EPYC).", "Together these used 41 vCPU-minutes."]}}